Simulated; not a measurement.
{"formula": "(HBr)2(HI)", "space_group": "Cmc2_1", "property": "orbital make-up of the electronic states", "method": {"name": "r²SCAN+rVV10, with Löwdin's projections of the states", "program": "our DFT code", "known_error": "In our tests on 61 crystals, our DFT code and VASP agreed within 0.05 eV on a centre and 1 point on a share nine times in ten, but another choice of orbitals often changes a share by 10 to 60% of itself, and typically moves a centre by 0.1 eV, or by 0.3 for an early metal's d and 0.7 for a metal's p."}, "notes": ["Our DFT code projects the states on free atoms' orbitals, made orthogonal by Löwdin's method, and our own script averages over energy, so counts and shares are approximate.", "A shell's centre is the mean energy of the middle 80% of its filled states, over all its element's atoms, and its marks are the means around their 10% and 90% points. Its count includes its share of the bonds, so a formally empty shell has one too.", "Energies are from the valence-band top, and states are counted down to −12 eV, or −17 for I 5p and Br 4p. A shell may have gaps between its marks, so its centre is a mean and needn't be a level. Weight in a distant band can pull a mark far out, and the centre too.", "The shares of the highest filled and the lowest empty state are means over any states that are degenerate with them. Those within 0.3 eV can differ, since a flatter band nearby can outweigh that state.", "The rest of the states lies in shells that aren't named, such as most elements' outer s, or in no orbital, as between the atoms.", "These states are calculated without spin–orbit coupling, which would split Br 4p and I 5p.", "The remaining notes are on the crystal's structure and ground state.", "In a crystal of molecules, the gap in r²SCAN+rVV10 was typically 35 to 45% narrower than by G₀W₀ in our tests.", "With spin–orbit coupling a gap in r²SCAN+rVV10 is usually too narrow, so it needn't be nearer the real one than the gap without."], "structure": {"cell": {"a": 18.532, "b": 5.556, "c": 5.594}, "sites": [["H", "4a", 0, 0.0501, 0], ["H", "8b", 0.172, 0.4343, 0.1093], ["I", "4a", 0, 0.2689, 0.7976], ["Br", "8b", 0.171, 0.2502, 0.2913]], "relaxed_in": "r²SCAN+rVV10", "starting_structure": "a calculated one from the Alexandria database"}, "values": {"filled_shells": {"H 1s": {"electrons_per_atom": 0.6, "centre_eV": -4.83, "lower_mark_eV": -6.9, "upper_mark_eV": -3.8}, "I 5p": {"electrons_per_atom": 5.1, "centre_eV": -1.26, "lower_mark_eV": -4.3, "upper_mark_eV": -0.2}, "Br 4p": {"electrons_per_atom": 5.3, "centre_eV": -2.14, "lower_mark_eV": -5.1, "upper_mark_eV": -0.9}}, "shares_within_0.3_eV_of_the_valence_band_top_percent": {"I 5p": 85, "Br 4p": 13, "H 1s": 1, "the rest": 1}, "shares_within_0.3_eV_of_the_conduction_band_bottom_percent": {"H 1s": 44, "I 5p": 40, "Br 4p": 1, "the rest": 15}, "shares_of_the_highest_filled_state_percent": {"I 5p": 94, "Br 4p": 4, "H 1s": 1, "the rest": 1}, "shares_of_the_lowest_empty_state_percent": {"H 1s": 44, "I 5p": 40, "Br 4p": 1, "the rest": 15}}, "ground_state": {"method": "r²SCAN+rVV10", "program": "our DFT code", "energy_above_hull_meV_per_atom": 10, "magnetic_order": "none"}, "run_times": {"this_property": ["Our DFT code, r²SCAN+rVV10 single point with density of states (12 atoms, 5×5×5 k-mesh, 1,210-point k-mesh for the density of states): 45 s on 16 vCPUs (Intel Xeon)."]}}